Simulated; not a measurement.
{"material": "A free film of polar orthorhombic (Pca2₁) ZrO2 with (111) faces, 5 layers of cations thick, at its crystal's own lattice, with 3 × (H2O taken up) on each face of the cell", "series": ["A free film of polar orthorhombic (Pca2₁) ZrO2 with (111) faces, 5 layers of cations thick, at its crystal's own lattice, with both faces ended alike. What changes is the ending.", "A free film of a compound in the phase polar orthorhombic (Pca2₁) with (111) faces, 5 layers of cations thick, at its crystal's own lattice, with 3 × (H2O taken up) on each face of the cell. What changes is the compound.", "A free film of ZrO2 with faces that come from the fluorite cube's {111}, 5 layers of cations thick, at its crystal's own lattice, with 3 × (H2O taken up) on each face of the cell. What changes is the phase and its face.", "A free film of polar orthorhombic (Pca2₁) ZrO2 with (111) faces, 5 layers of cations thick, at its crystal's own lattice, with n × (H2O taken up) on each face of the cell. What changes is the number n.", "A free film of polar orthorhombic (Pca2₁) ZrO2 with (111) faces, 5 layers of cations thick, at its crystal's own lattice, with 3 × (H2O taken up) on each face of the cell. What changes is what cancels the polarisation's bound charge."], "method": "Plane-wave PAW DFT in VASP 6.6.1, with static nuclei and a 600 eV cutoff, on a neutral periodic film of Zr20O46H12 with 14 Å of vacuum and a dipole correction. It was cut from the crystal's r²SCAN+rVV10 structure (indexed on a cell of 5.273, 5.062 and 5.085 Å at 90.0°, 90.0° and 90.0°), with a face of 7.175 × 7.310 Å at 60.8°. Energies are on a 1×2 k-mesh that is shifted off Γ. Levels are on a 2×2 one with Γ, which can miss a band's edge, and so are HSE06's energies, as differences from r²SCAN+rVV10's. One-shot HSE06 is HSE06's energy and levels on r²SCAN+rVV10's orbitals, without self-consistency. There is no vibrational energy, substrate or electrode. The learned potential PET-MAD, with an electrostatic term of ours, relaxed 1395 arrangements of a face on 1 cut of the crystal, with the inside held, and then 48 whole films. With its steps, r²SCAN+rVV10 relaxed 3 structures, and this is the lowest that keeps the phase. The others ended +0.07 and +0.17 eV from it. No larger cell was searched, and no other phase unless the film fell into it. Every atom was free, with no symmetry. The other functionals' values are single points on that structure and on its crystal's. By our own marks, a film keeps its phase if at most a twentieth of its middle layers' bonds break, as few are new, and as vectors they lie within 0.35 Å of the crystal's on average. A bond that moves by over 1.2 Å counts as broken.", "known_errors": ["r²SCAN+rVV10's adsorption energies of water, with no vibrations, against 10 heats measured on oxides' powders: 39% off on average (our mark is 25%), and 10 are too large in size; the changes between them are 59% off (mark 50%), and 26 of 33 go the right way. This missed our marks.", "r²SCAN+rVV10's adsorption energies of water and ammonia, with no vibrations, against 6 from thermal desorption off single faces of TiO2 and MgO: 24% off on average (our mark is 25%), and 5 are too large in size; the changes between them are 40% off (mark 50%), and 6 of 6 go the right way. This met our marks.", "r²SCAN+rVV10's surface energies with water, against 7 measured on powders: 62% off on average (our mark is 25%), and 0 are too large in size; the changes between them are 92% off (mark 50%), and 13 of 17 go the right way. This missed our marks.", "The crystals' ionisation energies in HSE06, one-shot or self-consistent, against 9 from photoemission on oxides and GaN: 7% off on average (our mark is 10%), and 3 are too large in size; the changes between them are 71% off (mark 50%), and 24 of 27 go the right way. This missed our marks.", "A search with twice the effort, from another seed, found a lower form, by over 0.02 J/m², in 3 of 34 films with an ending or moved ions that keep their phase. The largest gain was 0.09 J/m², or 8% of their mean surface energy.", "The records give the forms so found, but a film with no such start may have missed as much.", "With hydrogen on the faces, the levels depend on which of several nearly tied arrangements is lowest. In 33 of our first 94 watered films with several forms, those within 0.1 eV of each other differed by over 0.5 eV in the vacuum's step, and by up to 1.9 eV, or 30% of an ionisation energy.", "In PBEsol, Quantum ESPRESSO's energies for each area differ from VASP's by 1.1% on average, in 82 of our bare films.", "On average over the 319 of our bare ZrO2 films that had both, one-shot HSE06 differs from self-consistent HSE06 by 0.2% in the energy for each area, +0.05 eV (+0.6%) in the ionisation energy and +0.12 eV (+2.4%) in the gap."], "doubts": ["Some of these results are doubtful; see the notes after them."], "thickness_at_the_crystal's_density_nm": 1.48, "r²SCAN+rVV10_phase": "Of the 53 bonds that its middle has as cut, it has broken 0, and it has made 0 new. As vectors they lie 0.14 Å from the crystal's. The coordination there is 6.5. So it keeps its phase.", "energies": {"about": "The film's energy over that of its crystal and the gases, for the area of its two faces, so it's their mean. The cell takes up 6 H2O, as free molecules at 0 K.", "excess_energy_J_per_m2": {"r²SCAN+rVV10": 0.123, "r²SCAN": 0.035, "PBEsol": -0.004, "LDA": -0.192, "one-shot HSE06": 0.094}, "the_compound's_usual_phase": "monoclinic (P2₁/c)", "the_film's_energy_over_that_phase's_crystal_and_the_gases_meV_per_cation": {"r²SCAN+rVV10": 69.9, "r²SCAN": 60.0, "PBEsol": 51.2, "LDA": -14.8, "one-shot HSE06": 89.3}, "its_own_crystal's_part_of_that_meV_per_cation": {"r²SCAN+rVV10": 34.8, "r²SCAN": 50.0, "PBEsol": 52.3, "LDA": 40.1, "one-shot HSE06": 62.4}, "coverage": "6.56 × (H2O taken up) per nm²", "energy_of_the_change_from_the_bare_film_eV": {"for": "each (H2O taken up)", "r²SCAN+rVV10": -1.396, "r²SCAN": -1.25, "PBEsol": -1.233, "LDA": -1.643, "one-shot HSE06": -1.096, "methods_agree_on_the_sign": "yes"}}, "r²SCAN+rVV10_stress": {"about": "The film's stress beyond its crystal's, as the mean of its two faces. It's positive where a face would shrink, and x is along the cell's first axis.", "excess_stress_N_per_m": {"xx": -1.16, "yy": -0.03, "xy": -0.48}}, "r²SCAN+rVV10_polarisation": {"the_crystal's_bound_charge_by_formal_charges": "0.91 e on each face of the cell (32 μC/cm²), positive on the bottom", "cations'_mean_shift_against_the_anions_along_x_y_and_the_normal_A": {"in_the_crystal": [0.205, -0.115, -0.169], "in_the_film's_middle": [0.187, -0.082, -0.052]}, "about_that_shift": "The film's is the crystal's, plus the mean change in each middle cation's offset from the centre of the 8 anions that are its nearest in the unstrained crystal. ", "that_shift_in_the_middle_along_the_crystal's_as_percent_of_it": 68}, "levels_eV": {"the_top's_vacuum_over_the_bottom's": {"r²SCAN+rVV10": 1.73, "r²SCAN": 1.73, "PBEsol": 1.57, "LDA": 1.6}, "about_the_edges": "Against the vacuum beside each face. The film's own edges are its last filled and first empty levels, wherever in the film they lie. The crystal's edges are those of the bulk, placed by the mean potential at the middle layers' cations, so they leave out surface states and confinement.", "the_film's_own_edges": {"r²SCAN+rVV10": {"top": {"ionisation_energy": 7.03, "electron_affinity": 3.43}, "bottom": {"ionisation_energy": 5.3, "electron_affinity": 1.7}, "gap": 3.59}, "one-shot HSE06": {"top": {"ionisation_energy": 7.8, "electron_affinity": 2.95}, "bottom": {"ionisation_energy": 6.07, "electron_affinity": 1.22}, "gap": 4.85}}, "the_crystal's_edges": {"r²SCAN+rVV10": {"top": {"ionisation_energy": 7.46, "electron_affinity": 3.08}, "bottom": {"ionisation_energy": 5.73, "electron_affinity": 1.35}, "gap": 4.39}, "one-shot HSE06": {"top": {"ionisation_energy": 8.21, "electron_affinity": 2.6}, "bottom": {"ionisation_energy": 6.48, "electron_affinity": 0.87}, "gap": 5.6}}, "change_in_the_crystal's_ionisation_energy_from_the_bare_film_as_the_faces'_mean": {"r²SCAN+rVV10": -0.84, "one-shot HSE06": -0.85, "methods_agree_on_the_sign": "yes"}}, "r²SCAN+rVV10_structure": {"about": "Coordinations are Hoppe's effective ones, with their weighted bond lengths. An anion's charge is Bader's, with its hydrogens'. A face's anions are those down to 1.2 Å under its outer layer of cations.", "space_group_within_0.05_A": "P1", "its_cut_leaves_two_like_faces": false, "the_crystal": {"coordination": 6.8, "bond_A": 2.148, "bader_charge_e": 2.68, "anions": ["4 O on 3 cations at 2.12 Å, -1.33 e", "4 O on 4 cations at 2.19 Å, -1.35 e"]}, "layers_of_cations_from_the_top": {"coordination": [6.5, 6.5, 6.5, 6.4, 6.2], "bond_A": [2.141, 2.135, 2.137, 2.133, 2.127], "bader_charge_e": [2.69, 2.68, 2.68, 2.68, 2.68]}, "spacings_between_them_A": [2.976, 2.985, 2.993, 3.002], "their_changes_from_the_crystal's_percent": [0.3, 0.6, 0.9, 1.2], "each_face's_anions_and_any_foreign_ones_inside": {"top": ["4 O on 3 cations at 2.12 Å, -1.32 e", "2 O on 4 cations at 2.20 Å, -1.35 e", "2 OH on 1 cation at 2.10 Å, -0.68 e", "2 OH on 2 cations at 2.13 Å, -0.69 e", "1 OH2 on 1 cation at 2.34 Å, +0.02 e"], "bottom": ["4 O on 3 cations at 2.13 Å, -1.33 e", "2 O on 4 cations at 2.21 Å, -1.35 e", "2 OH on 1 cation at 2.10 Å, -0.69 e", "1 OH on 2 cations at 2.17 Å, -0.70 e", "1 OH on 3 cations at 2.34 Å, -0.72 e", "1 OH2 on 1 cation at 2.36 Å, -0.01 e"]}, "cell_A": [[7.175, 0.0, 0.0], [3.572, 6.378, 0.0], [0.0, 0.0, 31.4]], "fractional_positions": {"H": "0.8253 0.5512 0.7773; 0.9950 0.7758 0.7757; 0.5648 0.3945 0.7727; 0.2139 0.7589 0.7717; 0.3222 0.3184 0.7498; 0.7614 0.8411 0.7416; 0.2691 0.9595 0.2607; 0.7181 0.9320 0.2515; 0.4793 0.6699 0.2424; 0.8517 0.5195 0.2407; 0.0684 0.5286 0.2372; 0.0922 0.8201 0.2227", "O": "0.0616 0.8636 0.7709; 0.4323 0.4869 0.7587; 0.8822 0.6109 0.7575; 0.2636 0.2469 0.7322; 0.7213 0.9676 0.7231; 0.8054 0.3082 0.7129; 0.3141 0.8574 0.7112; 0.1411 0.6379 0.6915; 0.6713 0.6745 0.6740; 0.1282 0.1846 0.6629; 0.5163 0.2600 0.6620; 0.9296 0.9542 0.6375; 0.4087 0.6298 0.6247; 0.9809 0.5397 0.6201; 0.4687 0.9881 0.6189; 0.8059 0.3301 0.5969; 0.3299 0.3498 0.5783; 0.7857 0.8732 0.5694; 0.1813 0.9458 0.5671; 0.5935 0.6394 0.5398; 0.0641 0.3172 0.5294; 0.1321 0.6735 0.5271; 0.6411 0.2283 0.5256; 0.4644 0.0170 0.5022; 0.9885 0.0320 0.4831; 0.4415 0.5580 0.4737; 0.8457 0.6320 0.4719; 0.2497 0.3239 0.4451; 0.7230 0.0021 0.4343; 0.7930 0.3593 0.4315; 0.2971 0.9163 0.4303; 0.1251 0.7026 0.4076; 0.6483 0.7181 0.3882; 0.5106 0.3166 0.3790; 0.0989 0.2483 0.3774; 0.9126 0.0051 0.3483; 0.3803 0.6934 0.3385; 0.4528 0.0453 0.3369; 0.9582 0.6079 0.3344; 0.7770 0.3948 0.3098; 0.3181 0.4003 0.2954; 0.7599 0.9404 0.2803; 0.1453 0.0238 0.2797; 0.5541 0.7393 0.2537; 0.0056 0.4377 0.2453; 0.1623 0.6958 0.2399", "Zr": "0.9929 0.9906 0.7008; 0.9870 0.4707 0.6968; 0.4811 0.5291 0.6949; 0.4589 0.0140 0.6867; 0.6612 0.6702 0.6030; 0.6465 0.1682 0.6024; 0.1411 0.2139 0.5976; 0.1291 0.7036 0.5971; 0.3189 0.3596 0.5085; 0.3050 0.8528 0.5071; 0.8012 0.8978 0.5042; 0.7895 0.3876 0.5000; 0.9745 0.0431 0.4120; 0.9661 0.5391 0.4116; 0.4582 0.5887 0.4092; 0.4461 0.0743 0.4058; 0.6219 0.2317 0.3197; 0.6355 0.7313 0.3179; 0.1202 0.2832 0.3129; 0.1176 0.7524 0.3057"}}, "notes_on_the_results": {"doubts": ["By formal charges, the crystal's polarisation and any moved ions leave over 11 μC/cm² on each face. So its energy and stress include those of the field and the changed polarisation throughout it, and aren't its faces' own."]}, "run_times": ["a crystal's r²SCAN+rVV10 relaxation in VASP, with steps from PET-MAD, 10 runs (12 to 24 atoms): 274 to 1,537 s each on 16 vCPUs (AMD EPYC, Intel Xeon).", "a search of the faces with the learned potential PET-MAD, 5 runs (60 to 78 atoms): 288 to 1,392 s each on 16 vCPUs (AMD EPYC, Intel Xeon).", "a film's r²SCAN+rVV10 relaxation in VASP, with steps from PET-MAD, 6 runs (60 to 78 atoms): 636 to 2,165 s each on 16 vCPUs (AMD EPYC).", "relaxations with the learned potential PET-MAD, 2 runs (60 to 78 atoms): 44 to 103 s each on 8 vCPUs (AMD EPYC, Intel Xeon).", "a film's single points in VASP, in r²SCAN+rVV10, r²SCAN, PBEsol and the LDA, with Bader's charges by critic2, 2 runs (60 to 78 atoms): 1,973 to 2,123 s each on 16 vCPUs (AMD EPYC).", "a film's one-shot HSE06 single point in VASP, after one in r²SCAN+rVV10 (78 atoms): 1,283 s on 32 vCPUs (AMD EPYC).", "a crystal's single points in VASP, in r²SCAN+rVV10, r²SCAN, PBEsol and the LDA, with Bader's charges by critic2 (12 atoms): 209 s on 8 vCPUs (Intel Xeon).", "a crystal's one-shot HSE06 single point in VASP, after one in r²SCAN+rVV10, 3 runs (12 atoms): 171 to 297 s each on 8 vCPUs (AMD EPYC).", "a crystal's single points in VASP, in r²SCAN+rVV10, r²SCAN, PBEsol and the LDA, with Bader's charges by critic2, 2 runs (12 atoms): 179 to 240 s each on 16 vCPUs (AMD EPYC).", "a film's one-shot HSE06 single point in VASP, after one in r²SCAN+rVV10 (60 atoms): 1,203 s on 16 vCPUs (AMD EPYC).", "a crystal's r²SCAN+rVV10 relaxation in VASP, with steps from PET-MAD, 2 runs (12 atoms): 330 to 446 s each on 8 vCPUs (Intel Xeon).", "a molecule's r²SCAN+rVV10 relaxation in VASP, and its single points in the other functionals (3 atoms): 457 s on 16 vCPUs (AMD EPYC)."]}